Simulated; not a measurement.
{"formula": "Li2Pb3PuS6", "space_group": "C2/m", "property": "orbital make-up of the electronic states", "method": {"name": "r²SCAN, with Löwdin's projections of the states", "program": "our DFT code", "known_error": "In our tests on 61 crystals, our DFT code and VASP agreed within 0.05 eV on a centre and 1 point on a share nine times in ten, but another choice of orbitals often changes a share by 10 to 60% of itself, and typically moves a centre by 0.1 eV, or by 0.3 for an early metal's d and 0.7 for a metal's p."}, "notes": ["Our DFT code projects the states on free atoms' orbitals, made orthogonal by Löwdin's method, and our own script averages over energy, so counts and shares are approximate.", "A shell's centre is the mean energy of the middle 80% of its filled states, over all its element's atoms, and its marks are the means around their 10% and 90% points. Its count includes its share of the bonds, so a formally empty shell has one too.", "Energies are from the valence-band top, and states are counted down to −12 eV, or −17 for Pb 6s, Pb 6p, Pu 6d and S 3p. A shell may have gaps between its marks, so its centre is a mean and needn't be a level. Weight in a distant band can pull a mark far out, and the centre too.", "In reality the 5f states of Pu are much changed by spin–orbit coupling and by correlation, which are left out, so their figures are only a rough guide.", "The shares of the highest filled and the lowest empty state are means over any states that are degenerate with them. Those within 0.3 eV can differ, since a flatter band nearby can outweigh that state.", "The rest of the states lies in shells that aren't named, such as most elements' outer s, or in no orbital, as between the atoms. Most metals' empty p shells aren't projected on, so their neighbours' counts and shares take in part of that weight.", "The d shell of Pu is wide enough to take in part of the neighbours' states, so its weight in the filled states can be too high.", "These states are calculated without spin–orbit coupling, which would split Pb 6p.", "The remaining notes are on the crystal's structure and ground state.", "A partly filled 5f shell has several states in r²SCAN, and a calculation can end in one that is up to 0.1 eV per atom above the lowest, with another gap and another ranking of the magnetic orders.", "r²SCAN puts the filled 5f levels of plutonium too high and the empty ones too low, so the real gap may be much wider than r²SCAN's.", "With spin–orbit coupling a gap in r²SCAN is usually too narrow, so it needn't be nearer the real one than the gap without.", "r²SCAN can choose the wrong magnetic order, or give one to a crystal that really has none."], "caution": "The crystal's structure or ground state is in some doubt; see the notes after the results.", "values": {"filled_shells": {"Pb 6s": {"electrons_per_atom": 1.9, "centre_eV": -6.82, "lower_mark_eV": -9.2, "upper_mark_eV": -1.0}, "Pb 6p": {"electrons_per_atom": 1.5, "centre_eV": null, "lower_mark_eV": null, "upper_mark_eV": -1.7}, "Pu 6d": {"electrons_per_atom": 2.4, "centre_eV": null, "lower_mark_eV": null, "upper_mark_eV": -1.3}, "Pu 5f": {"electrons_per_atom": 5.1, "centre_eV": -1.4, "lower_mark_eV": -2.5, "upper_mark_eV": -0.5}, "S 3p": {"electrons_per_atom": 4.7, "centre_eV": -2.22, "lower_mark_eV": -4.2, "upper_mark_eV": -0.9}}, "shares_within_0.3_eV_of_the_valence_band_top_percent": {"S 3p": 51, "Pu 5f": 34, "Pb 6s": 11, "Pu 6d": 1, "Pb 6p": 1, "the rest": 2}, "shares_within_0.3_eV_of_the_conduction_band_bottom_percent": {"Pu 5f": 78, "S 3p": 17, "Pb 6p": 2, "Pb 6s": 1, "the rest": 2}, "shares_of_the_highest_filled_state_percent": {"S 3p": 52, "Pu 5f": 34, "Pb 6s": 12, "the rest": 2}, "shares_of_the_lowest_empty_state_percent": {"Pu 5f": 84, "S 3p": 11, "Pb 6p": 2, "Pb 6s": 1, "the rest": 2}}, "structure": {"cell": {"a": 6.966, "b": 12.066, "c": 7.073, "beta": 107.81}, "sites": [["Li", "4g", 0, 0.1825, 0], ["Pb", "2c", 0, 0, 0.5], ["Pb", "4h", 0, 0.333, 0.5], ["Pu", "2b", 0, 0.5, 0], ["S", "4i", 0.2627, 0, 0.2426], ["S", "8j", 0.239, 0.3407, 0.2176]], "relaxed_in": "r²SCAN", "starting_structure": "a calculated one from the Alexandria database"}, "ground_state": {"method": "r²SCAN", "program": "our DFT code", "energy_above_hull_meV_per_atom": 22, "magnetic_order": "antiferromagnetic", "kind_of_order_is_decided_in_this_method": false}, "notes_on_the_results": {"notes": ["Part of Pb 6p lies far down, among the s bands, which pull its lower mark down to −12.1 eV, and can pull its centre too, which comes out at −4.17 eV, so neither is given as a value.", "Part of Pu 6d lies far down, among the s bands, which pull its lower mark down to −12.3 eV, and can pull its centre too, which comes out at −5.04 eV, so neither is given as a value.", "The remaining notes are on the crystal's structure and ground state.", "The ground state's moments on plutonium are the spins alone, without the orbital moments that spin–orbit coupling brings. The real moments on plutonium, and their order, may be quite different, or they may vanish.", "The magnetic order is undecided, since the states that were compared may fill their orbitals differently."]}, "run_times": {"this_property": ["Our DFT code, r²SCAN single point with density of states (24 atoms, 80 k-points, 392-point k-mesh for the density of states, spin-polarised): 8.3 min on 16 vCPUs (Intel Xeon)."]}}